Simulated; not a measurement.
{"formula": "Ba5OSe4", "space_group": "I4", "property": "Seebeck coefficient against doping and temperature", "of": {"carriers": "electrons"}, "method": {"name": "Boltzmann equation at a constant relaxation time, on HSE06's bands with spin–orbit coupling, as our own script fitted them to its levels and r²SCAN's", "program": "The DFT code and BoltzTraP2 26.3.1", "known_error": "In our only tests with gaps over 1 eV in r²SCAN, on three oxides and TiCoSb, whose gaps reach 2.2 eV, it fell short of all 14 measured coefficients, typically by a third."}, "notes": ["BoltzTraP2 interpolated the bands from 226 k-points that symmetry leaves distinct, and misses further points near the edges by about 1 meV.", "Each mass is that of one parabolic band with as many electrons and the same conductivity or Seebeck coefficient.", "The values without an axis are for grains of all orientations side by side.", "While one sign of carrier conducts, the coefficient depends on how the relaxation time changes with energy, and not on its length. The second set of values has scattering in proportion to the density of states, which in doped crystals missed measurements by more, nearly always falling short, and sometimes had the wrong sign.", "The highest power factor is sought among the dopings of 10¹⁷ to 10²¹ per cm³ that give the coefficient the carriers' own sign, and leave the Fermi level within 0.5 eV of the gap.", "Doping only moves the Fermi level in the static crystal's bands, which is crude at 10²¹ per cm³. Phonon drag and polarons are left out, and whether the crystal can be so doped or so heated isn't calculated.", "The remaining notes are on the crystal's structure and ground state.", "The gap in r²SCAN+rVV10 is typically 20 to 30% too narrow, by our tests."], "values": {"net_doping_per_cm3": [1e+18, 1e+19, 1e+20, 1e+21], "seebeck_coefficient_microvolt_per_K": {"300 K": [-495, -305, -145, -32], "600 K": [-605, -408, -219, -67], "900 K": [-658, -460, -266, -99]}, "seebeck_coefficient_with_scattering_by_density_of_states_microvolt_per_K": {"300 K": [-386, -199, -81, -30], "600 K": [-519, -324, -156, -52], "900 K": [-593, -396, -212, -76]}, "seebeck_coefficient_by_axis_microvolt_per_K": {"a": {"300 K": [-479, -289, -133, -24], "600 K": [-587, -390, -203, -57], "900 K": [-640, -442, -249, -90]}, "c": {"300 K": [-546, -352, -171, -40], "600 K": [-641, -443, -248, -78], "900 K": [-687, -489, -292, -109]}}, "conductivity_over_relaxation_time_1e18_per_ohm_m_s": {"300 K": [0.05, 0.5, 4.8, 35], "600 K": [0.046, 0.45, 4.4, 35], "900 K": [0.042, 0.42, 4.1, 35]}, "conductivity_over_relaxation_time_by_axis_1e18_per_ohm_m_s": {"a": {"300 K": [0.058, 0.56, 4.9, 27], "600 K": [0.046, 0.45, 4.2, 27], "900 K": [0.038, 0.38, 3.6, 27]}, "c": {"300 K": [0.036, 0.37, 4.5, 52], "600 K": [0.046, 0.46, 4.8, 52], "900 K": [0.049, 0.49, 5.0, 52]}}, "fermi_level_above_the_conduction_band_bottom_eV": {"300 K": [-0.07, -0.01, 0.08, 0.28], "600 K": [-0.22, -0.1, 0.04, 0.28], "900 K": [-0.39, -0.21, -0.02, 0.27]}, "conductivity_mass_in_electron_masses": {"300 K": [0.56, 0.56, 0.59, 0.8], "600 K": [0.62, 0.62, 0.64, 0.8], "900 K": [0.67, 0.67, 0.69, 0.8]}, "seebeck_mass_in_electron_masses": {"300 K": [1.0, 1.1, 1.3, 1.1], "600 K": [1.2, 1.2, 1.2, 1.2], "900 K": [1.2, 1.2, 1.2, 1.2]}, "highest_power_factor_over_relaxation_time_1e10_W_per_m_K2_s": {"300 K": 10, "600 K": 24, "900 K": 38}, "doping_at_that_power_factor_per_cm3": {"300 K": 1e+20, "600 K": 2e+20, "900 K": 4e+20}, "seebeck_coefficient_at_that_power_factor_microvolt_per_K": {"300 K": -126, "600 K": -156, "900 K": -156}, "gap_of_these_bands_eV": 2.79}, "structure": {"cell": {"a": 10.071, "c": 6.557}, "sites": [["Ba", "2a", 0, 0, 0], ["Ba", "8c", 0.0894, 0.2741, 0.4414], ["O", "2a", 0, 0, 0.3828], ["Se", "8c", 0.093, 0.3008, 0.9374]], "relaxed_in": "r²SCAN+rVV10", "starting_structure": "a calculated one from the Alexandria database"}, "ground_state": {"method": "r²SCAN+rVV10", "program": "dft", "energy_above_hull_meV_per_atom": 85, "magnetic_order": "none"}, "notes_on_the_results": {"notes": ["The bands are r²SCAN's, corrected by a fit to HSE06's own levels at 36 k-points. Near the edges the fit misses a point that is left out of it by about 2 meV, on average.", "The bands have a gap of 2.79 eV, against a gap of 2.32 eV in r²SCAN with spin–orbit coupling.", "Within 0.3 eV of their bottom, the conduction bands have minima at the zone-boundary point k = (1, 0, 0) (one valley) and at the zone-boundary point k = (0.5, 0.5, 0) (2 valleys, 0.05 eV higher). Here k is in the reciprocal axes of the conventional cell. Valleys with a barrier of under 15 meV between them count as one."]}, "run_times": {"this_property": ["r²SCAN single point, 2 runs (10 atoms): 12 s (32 k-points) and 20 s (108 k-points) on 4 vCPUs (AMD EPYC).", "r²SCAN single point with band energies, 6 runs (10 atoms, 32 k-points): from 13 s (bands at 6 k-points) to 28 s (bands at 37 k-points) on 4 vCPUs (AMD EPYC), summing to 1.8 min.", "r²SCAN+SOC single point with band energies, 5 runs (10 atoms, 32 k-points): from 19 s (bands at 6 k-points) to 1.7 min (bands at 120 k-points) on 16 vCPUs, summing to 3.9 min.", "Gaussian-process model of a hybrid's correction to the bands, 3 runs: 2 s each on 4 vCPUs (AMD EPYC), summing to 6 s.", "HSE06+SOC single point with band energies, 3 runs (10 atoms, 3×3×3 k-mesh, light settings): from 3.5 min (bands at 12 k-points) to 4.5 min (bands at 9 k-points) on 32 vCPUs (Intel Xeon), summing to 12 min.", "BoltzTraP2, band interpolation and Boltzmann transport (10 atoms, 32 bands, 226 irreducible k-points): 9 s on 4 vCPUs (AMD EPYC).", "BoltzTraP2, band interpolation and search for valleys (10 atoms, 32 bands, 226 irreducible k-points): 3 s on 4 vCPUs (AMD EPYC).", "Together these used 7.6 vCPU-hours."]}}